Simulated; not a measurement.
{"series": "The ions of MoMeX2, in the gas", "what_changes": "the ligand X", "about": "These values are gathered from the members' own records, and the series may have further members that aren't given here. A pair of members is compared in the methods that have both. The methods disagree on it if two put it in opposite orders, each by more than any stated margin, and it's otherwise too close to tell if one is within that margin. Signs are counted likewise. A percentage is null where the mean size is within the margin. Agreement between methods doesn't show that they're right.", "quantities": [{"quantity": "the vertical ionisation energy, in eV", "methods_and_checks": ["Single points in PySCF, in a triple-zeta basis with diffuse functions (quadruple zeta for CCSD(T)), on ωB97X-D3(BJ) structures, with a shared spin–orbit shift and, unless the value is vertical, zero-point energy. A member may never have been made. The check that follows covers only the members that are marked as within it. On 24 measured vertical ionisation energies of transition metals' compounds (d⁰ and d¹⁰ halides and oxides, metallocenes and two carbonyls), ωB97M-V is off by a mean of 0.22 eV (2.3%), which passes the limit of 5% that was set beforehand, as do its trends."], "members": [{"member": "MoCp2Me (X = Cp)", "ωB97M-V": 5.95, "PBE0-D3(BJ)": 5.84, "r²SCAN-D4": 5.86, "B2GP-PLYP-D3(BJ)": 5.95}, {"member": "MoMeF2 (X = F)", "ωB97M-V": 8.86, "PBE0-D3(BJ)": 8.86, "r²SCAN-D4": 8.62, "B2GP-PLYP-D3(BJ)": 8.8, "CCSD(T)": 8.85}, {"member": "MoMeCl2 (X = Cl)", "ωB97M-V": 8.69, "PBE0-D3(BJ)": 8.58, "r²SCAN-D4": 8.36, "B2GP-PLYP-D3(BJ)": 8.5, "CCSD(T)": 8.57}], "agreement": {"margin": 0.05, "all methods": {"on_each_member's_sign": {"agree": 3, "disagree": 0}, "on_each_pair's_order": {"agree": 3, "disagree": 0}}, "PBE0-D3(BJ) against ωB97M-V": {"on_each_member's_sign": {"agree": 3, "disagree": 0}, "on_each_pair's_order": {"agree": 3, "disagree": 0}, "mean_difference": -0.0733, "mean_absolute_difference_as_percent_of_the_mean_size": 0.9, "mean_absolute_difference_in_changes_between_members_as_percent_of_their_mean_size": 3.8}, "r²SCAN-D4 against ωB97M-V": {"on_each_member's_sign": {"agree": 3, "disagree": 0}, "on_each_pair's_order": {"agree": 3, "disagree": 0}, "mean_difference": -0.22, "mean_absolute_difference_as_percent_of_the_mean_size": 2.8, "mean_absolute_difference_in_changes_between_members_as_percent_of_their_mean_size": 8.2}, "B2GP-PLYP-D3(BJ) against ωB97M-V": {"on_each_member's_sign": {"agree": 3, "disagree": 0}, "on_each_pair's_order": {"agree": 3, "disagree": 0}, "mean_difference": -0.0833, "mean_absolute_difference_as_percent_of_the_mean_size": 1.1, "mean_absolute_difference_in_changes_between_members_as_percent_of_their_mean_size": 6.5}, "CCSD(T) against ωB97M-V": {"on_each_member's_sign": {"agree": 2, "disagree": 0}, "on_each_pair's_order": {"agree": 1, "disagree": 0}, "mean_difference": -0.065, "mean_absolute_difference_as_percent_of_the_mean_size": 0.7, "mean_absolute_difference_in_changes_between_members_as_percent_of_their_mean_size": 64.7}}}, {"quantity": "the adiabatic ionisation energy, in eV", "methods_and_checks": ["Single points in PySCF, in a triple-zeta basis with diffuse functions (quadruple zeta for CCSD(T)), on ωB97X-D3(BJ) structures, with a shared spin–orbit shift and, unless the value is vertical, zero-point energy. A member may never have been made. Each ion has the lowest form that any start reached. Other isomers weren't searched for, and may lie lower. The check that follows covers only the members that are marked as within it. On 23 measured adiabatic ionisation energies of transition metals' compounds (small oxides, carbonyls, Cp compounds and three monofluorides), ωB97M-V is off by a mean of 0.22 eV (2.9%), which passes the limit of 5% that was set beforehand, as do its trends."], "members": [{"member": "MoCp2Me (X = Cp)", "note": "The methods disagree on the spin of MoCp2Me⁺: the singlet is lower in B2GP-PLYP-D3(BJ), by up to 0.06 eV. The relaxed MoCp2Me⁺ is taken as the triplet in every method.", "ωB97M-V": 5.86, "PBE0-D3(BJ)": 5.76, "r²SCAN-D4": 5.76, "B2GP-PLYP-D3(BJ)": 5.86}, {"member": "MoMeF2 (X = F)", "ωB97M-V": 8.49, "PBE0-D3(BJ)": 8.47, "r²SCAN-D4": 8.3, "B2GP-PLYP-D3(BJ)": 8.43, "CCSD(T)": 8.48}, {"member": "MoMeCl2 (X = Cl)", "ωB97M-V": 8.46, "PBE0-D3(BJ)": 8.36, "r²SCAN-D4": 8.2, "B2GP-PLYP-D3(BJ)": 8.29, "CCSD(T)": 8.39}], "agreement": {"margin": 0.05, "all methods": {"on_each_member's_sign": {"agree": 3, "disagree": 0}, "on_each_pair's_order": {"agree": 2, "disagree": 0, "too_close_to_tell": 1}}, "PBE0-D3(BJ) against ωB97M-V": {"on_each_member's_sign": {"agree": 3, "disagree": 0}, "on_each_pair's_order": {"agree": 2, "disagree": 0, "too_close_to_tell": 1}, "mean_difference": -0.0733, "mean_absolute_difference_as_percent_of_the_mean_size": 1.0, "mean_absolute_difference_in_changes_between_members_as_percent_of_their_mean_size": 3.0}, "r²SCAN-D4 against ωB97M-V": {"on_each_member's_sign": {"agree": 3, "disagree": 0}, "on_each_pair's_order": {"agree": 2, "disagree": 0, "too_close_to_tell": 1}, "mean_difference": -0.183, "mean_absolute_difference_as_percent_of_the_mean_size": 2.4, "mean_absolute_difference_in_changes_between_members_as_percent_of_their_mean_size": 6.1}, "B2GP-PLYP-D3(BJ) against ωB97M-V": {"on_each_member's_sign": {"agree": 3, "disagree": 0}, "on_each_pair's_order": {"agree": 2, "disagree": 0, "too_close_to_tell": 1}, "mean_difference": -0.0767, "mean_absolute_difference_as_percent_of_the_mean_size": 1.0, "mean_absolute_difference_in_changes_between_members_as_percent_of_their_mean_size": 6.5}, "CCSD(T) against ωB97M-V": {"on_each_member's_sign": {"agree": 2, "disagree": 0}, "on_each_pair's_order": {"agree": 0, "disagree": 0, "too_close_to_tell": 1}, "mean_difference": -0.04, "mean_absolute_difference_as_percent_of_the_mean_size": 0.5, "mean_absolute_difference_in_changes_between_members_as_percent_of_their_mean_size": null}}}, {"quantity": "the adiabatic electron affinity, in eV", "methods_and_checks": ["Single points in PySCF, in a triple-zeta basis with diffuse functions (quadruple zeta for CCSD(T)), on ωB97X-D3(BJ) structures, with a shared spin–orbit shift and, unless the value is vertical, zero-point energy. A member may never have been made. Each ion has the lowest form that any start reached. Other isomers weren't searched for, and may lie lower. The check that follows covers only the members that are marked as within it. On 36 measured adiabatic electron affinities of transition metals' compounds (mostly oxides and carbonyls, with only two halides), ωB97M-V is off by a mean of 0.20 eV (9.8%), which passes the limit of 12% that was set beforehand, as do its trends."], "members": [{"member": "MoCp2Me (X = Cp)", "ωB97M-V": 0.65, "PBE0-D3(BJ)": 0.66, "r²SCAN-D4": 0.69, "B2GP-PLYP-D3(BJ)": 0.88}, {"member": "MoMeF2 (X = F)", "ωB97M-V": 1.03, "PBE0-D3(BJ)": 1.01, "r²SCAN-D4": 0.98, "B2GP-PLYP-D3(BJ)": 1.04, "CCSD(T)": 1.11}, {"member": "MoMeCl2 (X = Cl)", "ωB97M-V": 2.11, "PBE0-D3(BJ)": 2.04, "r²SCAN-D4": 1.99, "B2GP-PLYP-D3(BJ)": 2.05, "CCSD(T)": 2.14}], "agreement": {"margin": 0.05, "all methods": {"on_each_member's_sign": {"agree": 3, "disagree": 0}, "on_each_pair's_order": {"agree": 3, "disagree": 0}}, "PBE0-D3(BJ) against ωB97M-V": {"on_each_member's_sign": {"agree": 3, "disagree": 0}, "on_each_pair's_order": {"agree": 3, "disagree": 0}, "mean_difference": -0.0267, "mean_absolute_difference_as_percent_of_the_mean_size": 2.6, "mean_absolute_difference_in_changes_between_members_as_percent_of_their_mean_size": 5.5}, "r²SCAN-D4 against ωB97M-V": {"on_each_member's_sign": {"agree": 3, "disagree": 0}, "on_each_pair's_order": {"agree": 3, "disagree": 0}, "mean_difference": -0.0433, "mean_absolute_difference_as_percent_of_the_mean_size": 5.5, "mean_absolute_difference_in_changes_between_members_as_percent_of_their_mean_size": 11.0}, "B2GP-PLYP-D3(BJ) against ωB97M-V": {"on_each_member's_sign": {"agree": 3, "disagree": 0}, "on_each_pair's_order": {"agree": 3, "disagree": 0}, "mean_difference": 0.06, "mean_absolute_difference_as_percent_of_the_mean_size": 7.9, "mean_absolute_difference_in_changes_between_members_as_percent_of_their_mean_size": 19.9}, "CCSD(T) against ωB97M-V": {"on_each_member's_sign": {"agree": 2, "disagree": 0}, "on_each_pair's_order": {"agree": 1, "disagree": 0}, "mean_difference": 0.055, "mean_absolute_difference_as_percent_of_the_mean_size": 3.5, "mean_absolute_difference_in_changes_between_members_as_percent_of_their_mean_size": 4.6}}}, {"quantity": "the peak of the total cross section for ionisation by electrons, in Å²", "methods_and_checks": ["The binary-encounter-Bethe (BEB) model, on PySCF's Hartree–Fock orbitals with its threshold moved to DFT's ionisation energy, or on G₀W₀'s levels from ωB97X-D3(BJ). Both have core potentials beyond Ne. On 1 measured peak cross section of a transition metal's compound, BEB on Hartree–Fock's levels is off by 0.30 Å² (2.0%), but that is too few to judge."], "members": [{"member": "MoCp2Me (X = Cp)", "BEB on Hartree–Fock's levels": 30.5, "BEB on G₀W₀'s levels": 35.8}, {"member": "MoMeF2 (X = F)", "BEB on Hartree–Fock's levels": 9.04, "BEB on G₀W₀'s levels": 10.7}, {"member": "MoMeCl2 (X = Cl)", "BEB on Hartree–Fock's levels": 13.5, "BEB on G₀W₀'s levels": 15.8}], "agreement": {"BEB on G₀W₀'s levels against BEB on Hartree–Fock's levels": {"on_each_member's_sign": {"agree": 3, "disagree": 0}, "on_each_pair's_order": {"agree": 3, "disagree": 0}, "mean_difference": 3.09, "mean_absolute_difference_as_percent_of_the_mean_size": 17.5, "mean_absolute_difference_in_changes_between_members_as_percent_of_their_mean_size": 17.0}}}, {"quantity": "the mean static electronic polarisability, in Å³", "methods_and_checks": ["ωB97M-V without its VV10 term, in PySCF, with all electrons in x2c-TZVPPall and diffuse functions. The polarisability is the electronic part alone, from the dipole in small static fields. The check that follows covers only the members that are marked as within it. On 16 measured polarisabilities (of hydrides, halides, three metallocenes and OsO4), ωB97M-V is off by a mean of 0.31 Å³ (3.6%), which passes the limit of 6% that was set beforehand, as do its trends."], "members": [{"member": "MoCp2Me (X = Cp)", "ωB97M-V": 22.5}, {"member": "MoMeF2 (X = F)", "ωB97M-V": 7.93}, {"member": "MoMeCl2 (X = Cl)", "ωB97M-V": 12.6}]}]}